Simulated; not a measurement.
{"material": "amorphous SiO₂/largely crystalline HfO₂ with an oxide layer of 75% Al and 25% Hg", "family": "dipole layers between amorphous silica and largely crystalline hafnia", "design": {"dopant": "Al", "codopant": "Hg", "share": 25}, "added_cations_1e14_per_cm2": {"Al": 5.44, "Hg": 1.81}, "method": "Learned potentials made this structure. NEP89 quenched the two films, and PET-MAD relaxed them, and then, with every mass set to 25 u, melted the middle of the stack at 5000 K, held it at 3200 K for 4.5 ps, cooled it to 1400 K in 9 ps and then to 100 K, and relaxed it. r²SCAN at 500 eV (PAW, Γ point, dipole correction) then relaxed it for up to 12 steps, towards 0.12 eV/Å. Atoms tagged 0 stayed where the potentials put them, and those tagged 2 moved as one body. The undoped stacks' and crystalline oxides' values were calculated beforehand in the DFT code, with the same PAW files. A threshold shift is the vacuum step of a blank, which is the same stack with a layer of HfO₂, less this stack's.", "check_against_measurements": "This method missed its check: for six elements, differences between mean shifts were 0.32 V off, where 0.25 was allowed and predicting no change gives 0.44. That supports a large change's direction, and not its size. The other quantities are unchecked. Measured with Al alone, in other stacks: +40 mV for each 10¹⁴/cm² (Suarez-Segovia et al., IEEE Electron Device Letters), and +0.12 V for 0.56 nm of its oxide (Zheng et al., IEEE Transactions on Electron Devices, 2022). No measured shift was compared for Hg.", "limits": "There is no silicon channel, gate metal or fixed charge, and the layer was put at the interface by hand. The potentials have no explicit long-range electrostatics. PET-MAD's energies favour large dipoles more than r²SCAN's do, so it probably exaggerates differences between layers. The slab's free faces can set its gap. The melt's height is fixed by an assumed volume for each oxide, which the added thickness mostly repeats.", "note": "This is one small glass. Its step scatters from glass to glass by 0.6 to 1.2 V, depending on the layer, so only the mean of many is a prediction. A state's shares are as the DFT code divides it among the atoms, and another division would give other shares.", "zero_of_the_shifts": "The blank only adds HfO₂ to HfO₂, which should shift nothing, yet its vacuum step lies 0.26 ± 0.05 V from that of the stack with no layer, for an unknown cause. So the zero of these shifts is unsure by about that much, and those from the blank were mostly more negative than the measured ones.", "threshold_shift_of_all_cells_V": {"mean": -0.363, "standard_error": 0.088, "cells": 101, "mean_from_the_stack_with_no_layer": -0.082}, "r2SCAN": {"vacuum_step_hafnia_less_silica_eV": -0.4, "slab_gap_eV": 2.464, "highest_filled_state_shares": {"O": 0.96, "Si": 0.0, "Hf": 0.04, "Al": 0.0, "Hg": 0.0}, "lowest_empty_state_shares": {"O": 0.5, "Si": 0.02, "Hf": 0.09, "Al": 0.01, "Hg": 0.38}, "threshold_shift_V": -1.227, "largest_force_left_eV_per_angstrom": 0.192, "dopants": {"Al": {"effective_coordination_number": 4.09, "oxygen_bond_angstrom": 1.774, "share_of_its_oxygens_on_Si": 0.42, "share_of_its_oxygens_on_Hf": 0.71}, "Hg": {"effective_coordination_number": 2.0, "oxygen_bond_angstrom": 2.021, "share_of_its_oxygens_on_Si": 0.25, "share_of_its_oxygens_on_Hf": 0.75}}, "Si_O_Si_bridges": 40, "oxygens_on_one_Si": 16, "O_O_bonds": 0}, "structure_from_the_learned_potentials": {"cell_angstrom": [10.5, 10.5, 29.0], "elements": "O O O Si O Si Si Si O O O O O O Si O Si Si O O O O O O Si O Si O O Si Si Si O Si O O O Si Si O O O O O O O O Si O O O Si O Si O O O O O O Si O Si O Si O Si O Si O Si O O O O O O O Hf O O O O O O Hf Hf Hf O Hf O Hf O O Hf O O O O O O O O O O Hf O O Hf O O O O Hf O Hf Hf O O O O Hf O Hf O O Hf O O O Hf Hf O O Hf Hf Hf Hf O Hf Hf O O Hf O O O O Al O O Hg Al O Al O O O Hg Al O Al Al", "tags": "1010001111111110011110001100010101011111001110111010111000000010011100001121121121221222111112221212112112221122111122222121122111112122222122211111111111111111111", "positions_angstrom": [[5.911, 7.76, 11.606], [4.009, 0.845, 5.948], [0.992, 3.664, 12.525], [4.506, 9.771, 6.063], [3.148, 3.468, 6.416], [2.521, 4.906, 7.012], [3.451, 4.922, 9.963], [9.007, 2.96, 9.412], [4.834, 10.033, 12.342], [9.269, 4.701, 11.537], [9.26, 5.1, 13.912], [7.391, 5.961, 10.467], [2.54, 5.855, 10.931], [0.746, 6.965, 12.336], [3.289, 10.12, 11.73], [4.399, 2.02, 8.308], [7.486, 9.611, 6.255], [4.058, 1.986, 9.952], [2.374, 0.342, 12.863], [3.272, 0.58, 10.404], [7.571, 9.912, 12.105], [7.993, 0.663, 6.114], [10.472, 0.589, 6.498], [8.596, 8.468, 5.84], [6.118, 9.408, 11.546], [4.925, 5.394, 10.472], [9.773, 7.464, 6.396], [3.448, 8.718, 5.352], [9.188, 4.302, 8.526], [1.047, 0.321, 13.8], [3.411, 1.947, 7.011], [8.342, 4.574, 15.087], [0.634, 7.739, 5.507], [10.057, 3.301, 11.924], [2.069, 1.305, 7.669], [8.97, 8.115, 13.28], [0.678, 8.23, 17.008], [9.12, 9.295, 12.177], [1.827, 7.295, 11.233], [7.63, 3.249, 10.21], [2.666, 6.396, 6.304], [0.243, 10.16, 8.894], [9.445, 8.801, 10.642], [3.153, 3.353, 10.227], [9.12, 2.34, 12.805], [9.349, 5.873, 6.324], [5.931, 9.824, 9.993], [4.268, 7.747, 17.817], [1.205, 7.78, 9.837], [8.902, 1.745, 8.392], [5.261, 2.133, 10.993], [9.834, 4.478, 7.037], [2.84, 8.556, 11.581], [7.685, 4.543, 11.206], [10.22, 2.623, 10.436], [1.863, 9.152, 7.192], [10.144, 7.732, 7.973], [6.03, 9.548, 5.482], [9.42, 3.087, 6.232], [0.948, 4.583, 7.186], [9.185, 1.55, 6.792], [3.348, 5.159, 8.369], [5.947, 6.64, 10.385], [7.209, 9.273, 7.818], [2.166, 7.961, 6.078], [6.69, 4.241, 12.432], [10.437, 8.619, 9.33], [4.964, 9.206, 18.147], [1.078, 0.036, 7.554], [4.611, 9.432, 7.661], [5.838, 8.989, 8.616], [5.655, 7.423, 9.004], [10.005, 10.401, 17.224], [0.182, 4.207, 19.962], [1.64, 4.203, 23.595], [4.111, 3.384, 13.403], [2.177, 9.864, 18.137], [4.079, 0.694, 23.645], [3.899, 0.62, 18.156], [8.974, 5.187, 16.477], [1.676, 2.457, 21.639], [6.079, 7.582, 19.955], [1.639, 0.703, 23.592], [6.892, 7.698, 23.596], [5.912, 4.304, 19.942], [5.517, 4.198, 22.122], [0.269, 4.2, 22.12], [8.185, 5.946, 23.22], [7.989, 5.835, 18.726], [1.76, 2.406, 19.495], [3.177, 7.801, 16.5], [9.59, 4.45, 18.32], [2.743, 4.148, 19.576], [4.082, 4.196, 23.646], [5.517, 0.696, 22.123], [9.33, 0.699, 23.648], [1.712, 4.192, 15.582], [1.678, 9.448, 21.638], [0.075, 7.079, 14.996], [9.333, 4.198, 23.646], [0.359, 0.758, 19.923], [8.746, 9.021, 19.223], [9.648, 2.451, 21.83], [2.357, 2.025, 17.522], [2.77, 6.132, 14.282], [8.183, 9.446, 23.221], [9.653, 9.451, 21.832], [4.4, 2.446, 21.832], [6.879, 9.45, 19.447], [10.376, 2.795, 17.283], [6.927, 5.949, 21.637], [9.651, 5.949, 21.827], [3.202, 1.199, 19.86], [2.415, 4.244, 13.708], [0.6, 7.621, 19.966], [6.418, 2.406, 19.246], [8.182, 2.448, 23.223], [4.402, 9.445, 21.83], [6.928, 9.443, 21.639], [6.892, 4.2, 23.593], [1.641, 7.697, 23.589], [7.339, 6.491, 16.882], [1.678, 5.945, 21.634], [9.719, 8.993, 15.722], [5.446, 6.741, 17.315], [4.402, 5.946, 21.83], [0.266, 0.702, 22.122], [5.779, 0.621, 20.031], [8.133, 3.045, 18.379], [7.404, 0.603, 18.142], [0.27, 9.414, 19.032], [8.753, 1.437, 17.006], [9.333, 7.696, 23.642], [8.048, 8.177, 16.349], [0.269, 7.697, 22.118], [5.52, 7.696, 22.123], [2.933, 5.945, 23.218], [2.932, 2.448, 23.221], [4.082, 7.695, 23.646], [1.897, 5.908, 19.567], [2.933, 9.445, 23.22], [6.925, 2.447, 21.64], [6.889, 0.697, 23.593], [1.558, 6.423, 16.082], [3.554, 0.035, 16.063], [10.269, 10.324, 12.819], [6.357, 1.706, 13.659], [3.39, 7.034, 18.954], [9.939, 6.634, 13.406], [1.024, 1.685, 14.695], [5.167, 2.152, 17.807], [5.034, 6.423, 14.047], [1.314, 2.576, 16.243], [6.904, 5.396, 15.199], [6.658, 5.91, 19.886], [8.607, 0.401, 15.152], [0.875, 5.58, 17.788], [8.213, 2.96, 15.331], [4.93, 0.813, 14.846], [8.108, 1.701, 14.034], [1.159, 9.637, 14.929], [5.565, 2.893, 12.527], [2.184, 9.363, 16.45]]}, "structure_after_r2SCAN": {"cell_angstrom": [10.5, 10.5, 29.0], "elements": "O O O Si O Si Si Si O O O O O O Si O Si Si O O O O O O Si O Si O O Si Si Si O Si O O O Si Si O O O O O O O O Si O O O Si O Si O O O O O O Si O Si O Si O Si O Si O Si O O O O O O O Hf O O O O O O Hf Hf Hf O Hf O Hf O O Hf O O O O O O O O O O Hf O O Hf O O O O Hf O Hf Hf O O O O Hf O Hf O O Hf O O O Hf Hf O O Hf Hf Hf Hf O Hf Hf O O Hf O O O O Al O O Hg Al O Al O O O Hg Al O Al Al", "tags": "1010001111111110011110001100010101011111001110111010111000000010011100001121121121221222111112221212112112221122111122222121122111112122222122211111111111111111111", "positions_angstrom": [[6.011, 7.765, 11.588], [4.009, 0.845, 5.948], [0.974, 3.723, 12.483], [4.506, 9.771, 6.063], [3.148, 3.468, 6.416], [2.521, 4.906, 7.012], [3.462, 4.913, 9.959], [9.003, 2.959, 9.402], [4.896, 10.012, 12.311], [9.244, 4.679, 11.53], [9.044, 5.246, 13.865], [7.378, 5.914, 10.451], [2.516, 5.846, 10.868], [0.762, 6.986, 12.289], [3.361, 10.084, 11.696], [4.399, 2.02, 8.308], [7.486, 9.611, 6.255], [4.07, 1.966, 9.939], [2.475, 0.32, 12.841], [3.3, 0.55, 10.376], [7.643, 9.91, 12.098], [7.993, 0.663, 6.114], [10.472, 0.589, 6.498], [8.596, 8.468, 5.84], [6.191, 9.396, 11.529], [4.919, 5.407, 10.487], [9.773, 7.464, 6.396], [3.448, 8.718, 5.352], [9.188, 4.302, 8.526], [1.14, 0.361, 13.747], [3.411, 1.947, 7.011], [8.261, 4.572, 15.055], [0.634, 7.739, 5.507], [10.052, 3.296, 11.888], [2.069, 1.305, 7.669], [9.136, 8.233, 13.366], [0.702, 8.164, 16.93], [9.208, 9.351, 12.176], [1.86, 7.291, 11.195], [7.626, 3.22, 10.207], [2.666, 6.396, 6.304], [0.243, 10.16, 8.894], [9.497, 8.784, 10.663], [3.182, 3.338, 10.24], [9.161, 2.34, 12.811], [9.349, 5.873, 6.324], [5.975, 9.829, 9.984], [4.256, 7.649, 17.717], [1.256, 7.813, 9.803], [8.902, 1.745, 8.392], [5.294, 2.085, 10.952], [9.834, 4.478, 7.037], [2.898, 8.527, 11.561], [7.655, 4.509, 11.209], [10.224, 2.617, 10.414], [1.863, 9.152, 7.192], [10.144, 7.732, 7.973], [6.03, 9.548, 5.482], [9.42, 3.087, 6.232], [0.948, 4.583, 7.186], [9.185, 1.55, 6.792], [3.348, 5.159, 8.369], [5.954, 6.643, 10.39], [7.209, 9.273, 7.818], [2.166, 7.961, 6.078], [6.663, 4.171, 12.439], [10.462, 8.618, 9.325], [4.956, 9.083, 18.109], [1.078, 0.036, 7.554], [4.611, 9.432, 7.661], [5.838, 8.989, 8.616], [5.655, 7.423, 9.004], [9.99, 10.311, 17.189], [0.13, 4.105, 19.918], [1.591, 4.092, 23.567], [4.122, 3.149, 13.422], [2.183, 9.757, 18.106], [4.03, 0.583, 23.617], [3.914, 0.509, 18.193], [8.898, 5.171, 16.44], [1.626, 2.346, 21.611], [6.05, 7.449, 19.869], [1.59, 0.592, 23.564], [6.842, 7.587, 23.568], [5.894, 4.198, 19.898], [5.467, 4.086, 22.094], [0.219, 4.089, 22.092], [8.136, 5.835, 23.192], [8.004, 5.75, 18.752], [1.733, 2.285, 19.5], [3.201, 7.749, 16.375], [9.556, 4.352, 18.287], [2.688, 4.044, 19.517], [4.032, 4.085, 23.618], [5.467, 0.584, 22.095], [9.28, 0.588, 23.62], [1.723, 4.142, 15.679], [1.628, 9.337, 21.61], [0.21, 6.96, 14.927], [9.283, 4.087, 23.618], [0.301, 0.648, 19.874], [8.701, 8.861, 19.129], [9.599, 2.34, 21.802], [2.333, 1.899, 17.526], [2.936, 5.825, 14.236], [8.134, 9.335, 23.193], [9.604, 9.34, 21.804], [4.351, 2.335, 21.804], [6.858, 9.335, 19.446], [10.328, 2.715, 17.201], [6.877, 5.838, 21.609], [9.602, 5.838, 21.798], [3.161, 1.08, 19.867], [2.376, 3.896, 13.789], [0.577, 7.518, 19.918], [6.404, 2.298, 19.232], [8.133, 2.337, 23.195], [4.352, 9.334, 21.802], [6.878, 9.332, 21.611], [6.842, 4.089, 23.565], [1.592, 7.586, 23.561], [7.395, 6.521, 16.969], [1.628, 5.834, 21.606], [9.763, 8.944, 15.634], [5.441, 6.661, 17.178], [4.352, 5.835, 21.802], [0.216, 0.591, 22.094], [5.701, 0.506, 19.972], [8.099, 2.953, 18.326], [7.398, 0.5, 18.154], [0.256, 9.308, 18.999], [8.727, 1.332, 17.002], [9.284, 7.585, 23.614], [8.091, 8.127, 16.24], [0.219, 7.586, 22.09], [5.47, 7.584, 22.095], [2.883, 5.834, 23.19], [2.882, 2.337, 23.193], [4.032, 7.584, 23.618], [1.844, 5.796, 19.547], [2.884, 9.334, 23.192], [6.876, 2.336, 21.612], [6.839, 0.586, 23.565], [1.581, 6.343, 16.134], [3.6, -0.026, 16.06], [10.365, 10.41, 12.756], [6.391, 1.607, 13.628], [3.316, 6.868, 18.759], [9.977, 6.646, 13.373], [1.249, 1.803, 14.578], [5.152, 2.07, 17.79], [4.897, 5.635, 14.637], [1.322, 2.52, 16.288], [6.806, 5.371, 15.28], [6.643, 5.788, 19.878], [8.661, 0.395, 15.104], [0.778, 5.531, 17.77], [8.152, 2.969, 15.268], [4.979, 0.72, 14.841], [8.127, 1.685, 14.012], [1.177, 9.72, 14.917], [5.589, 2.772, 12.506], [2.214, 9.32, 16.407]]}, "run_times": ["melt and quench of 2 cells with the learned potential PET-MAD, 64 runs (163 atoms): 2,232 to 5,127 s each on 4 vCPUs (AMD EPYC, Intel Xeon).", "r²SCAN relaxation, 123 runs (163 atoms): 96 to 1,731 s each on 16 vCPUs (AMD EPYC, Intel Xeon).", "HSE06 single point, 3 runs (163 atoms): 412 to 767 s each on 16 vCPUs (AMD EPYC, Intel Xeon)."]}